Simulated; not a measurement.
{"formula": "SrNi2GeN", "space_group": "Cmcm", "property": "relaxed structure and formation energy", "method": {"name": "r²SCAN", "program": "dft", "known_error": "On magnetic metals in our tests, it missed measured formation enthalpies by 0.08 eV per atom and volumes by 2% on average. Its competing phases and elements may have used any of our builds. Put on one zero, their energies agreed within 0.13 meV per atom in nine of ten, but about one magnetic run in fifty ended in another state."}, "notes": ["A learned potential took the relaxation's first steps, and DFT finished it. No distortion of lower symmetry was looked for, except any that an order of spins or orbitals brings, so the crystal may be unstable against one.", "The hull is built from a list of measured and predicted phases of these elements, in the same method. Most of those were relaxed by a learned potential and then loosely by DFT, which in a few left the potential's cell as it was.", "In our tests the cohesive energies of 22 transition metals missed by 0.4 eV per atom on average, and a compound carries its elements' errors in proportion.", "The states at the Fermi level are averaged over about 0.1 eV.", "Our list of phases has no other structure of this formula, so none was compared.", "r²SCAN can give a metal moments that are too large, or that the real one lacks, and can choose the wrong order."], "caution": "Some of these results are doubtful; see the notes after them.", "structure": {"cell": {"a": 3.849, "b": 11.126, "c": 6.846}, "sites": [["Sr", "4c", 0, 0.4535, 0.25], ["Ni", "8f", 0, 0.1585, 0.0582], ["Ge", "4c", 0, 0.7299, 0.25], ["N", "4a", 0, 0, 0]], "relaxed_in": "r²SCAN", "before_relaxation": {"source": "a calculated one from the Alexandria database", "space_group": "Cmcm", "cell": {"a": 3.858, "b": 11.217, "c": 6.919}, "sites": [["Sr", "4c", 0, 0.4549, 0.25], ["Ni", "8f", 0, 0.1587, 0.058], ["Ge", "4c", 0, 0.7306, 0.25], ["N", "4a", 0, 0, 0]]}}, "values": {"formation_energy_eV_per_atom": -0.443, "energy_above_hull_meV_per_atom": 101, "cohesive_energy_eV_per_atom": 4.4, "band_gap_eV": 0.0, "states_at_fermi_level_per_eV_per_atom": 0.48, "unenhanced_sommerfeld_coefficient_mJ_per_K2_per_mol_of_atoms": 1.13, "density_g_per_cm3": 6.61, "volume_Å3_per_atom": 14.66, "magnetic_order": "ferromagnetic", "kind_of_order_is_decided_in_this_method": false, "net_moment_μB_per_formula_unit": 1.03, "dimensions_of_bonding": 3, "is_polar": false, "nearest_neighbours_Å": {"Ni–N": 1.81, "Ni–Ge": 2.45, "Sr–N": 2.63}, "neighbours": {"Sr": "4 N at 2.63 Å, 3 Ge (1 at 3.08 and 2 at 3.15 Å) and 8 Ni (4 at 3.12 and 4 at 3.26 Å)", "Ni": "1 N at 1.81 Å, 3 Ge (1 at 2.45 and 2 at 2.46 Å), 3 Ni (1 at 2.63 and 2 at 2.91 Å) and 4 Sr (2 at 3.12 and 2 at 3.26 Å)", "Ge": "6 Ni (2 at 2.45 and 4 at 2.46 Å) and 3 Sr (1 at 3.08 and 2 at 3.15 Å)", "N": "2 Ni at 1.81 Å (180° apart) and 4 Sr at 2.63 Å [NNi₂Sr₄ octahedron, angles 86 to 94°]"}, "shortest_distances_of_other_pairs_Å": {"Sr–Sr": 3.58, "Ge–Ge": 3.85}, "lowest_mixture_of_other_formulas": [{"formula": "SrNiGeN", "space_group": "P4/nmm", "share_of_atoms": 0.533, "formation_energy_eV_per_atom": -0.657, "structure_is_from": "Alexandria"}, {"formula": "Ni3Ge", "space_group": "Pm-3m", "share_of_atoms": 0.267, "formation_energy_eV_per_atom": -0.244, "structure_is_from": "the Materials Project"}, {"formula": "SrNiN", "space_group": "Pnma", "share_of_atoms": 0.2, "formation_energy_eV_per_atom": -0.643, "structure_is_from": "the Materials Project"}], "energy_above_that_mixture_meV_per_atom": 101}, "notes_on_the_results": {"notes": ["Through its 4 N, Sr shares edges with 4 Sr, and corners with 4 Sr (Sr–N–Sr 180°). That count leaves out Ni and Ge.", "The formation energy is relative to fcc Sr (ferromagnetic in r²SCAN, unlike the real metal; the moments lower that metal by about 8 meV per Sr atom), ferromagnetic fcc Ni, diamond Ge and N₂ molecules.", "The magnetic order is undecided, since the lowest states are too close to rank with confidence."]}, "run_times": {"relaxation_and_ground_state": ["The learned potential PET-OMat, first guess at the structure, which DFT may not use (10 atoms): 12 s on 4 vCPUs (AMD EPYC).", "r²SCAN single point, 4 runs (10 atoms): from 11 s (72 k-points, spin-polarised) to 18 s (300 k-points, spin-polarised, light settings) on 4 vCPUs (Intel Xeon), summing to 57 s.", "r²SCAN single point, 13 runs (spin-polarised): from 10 s (10 atoms, 240 k-points, light settings) to 80 s (20 atoms, 400 k-points) on 16 vCPUs, summing to 5.6 min.", "r²SCAN relaxation, 2 runs (spin-polarised): 19 s (10 atoms, 300 k-points, 6 steps) and 1.7 min (20 atoms, 400 k-points, 4 steps) on 16 vCPUs (Intel Xeon).", "r²SCAN single point, 2 runs (10 atoms, 240 k-points, spin-polarised, light settings): 2.4 to 8.3 min each on 4 vCPUs (Intel Xeon).", "r²SCAN single point with band energies (10 atoms, 800 k-points, bands at 244 k-points, spin-polarised): 39 s on 16 vCPUs (Intel Xeon).", "Together these used 3.0 vCPU-hours."]}}